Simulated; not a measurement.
{"formula": "SrMgGa2", "space_group": "Pnma", "property": "Bader charges", "method": {"name": "r²SCAN, with Bader's analysis of the density", "program": "our DFT code", "known_error": "In our tests on over 100 crystals, our DFT code's and VASP's mean charges of an element differed by 0.01 e in the median, and by about 0.3 e at most, in perchlorates, where our DFT code's match a calculation with all the electrons."}, "notes": ["Sites are numbered by element in the order of the structure's list, and are given only where an element's atoms differ by 0.05 e or more.", "A Bader charge is not an oxidation state: in a salt it's usually smaller, and in an alloy it also counts how the atoms share the space.", "Our own script averages the atoms' charges, and gives any maximum of the density on a bond between two like atoms of a non-metal or metalloid to those atoms.", "Electrons between the atoms, as in an electride, count as an atom's unless the density has a maximum there."], "values": {"mean_charges_e": {"Sr": 1.36, "Mg": 1.38, "Ga": -1.37}, "charges_of_unlike_sites_e": {"Ga1": -1.24, "Ga2": -1.5}, "mean_basin_volumes_Å3": {"Sr": 21.1, "Mg": 9.3, "Ga": 34.7}}, "structure": {"cell": {"a": 8.33, "b": 4.277, "c": 11.207}, "sites": [["Sr", "4c", 0.1304, 0.25, 0.132], ["Mg", "4c", 0.5018, 0.25, 0.8893], ["Ga", "4c", 0.178, 0.25, 0.8258], ["Ga", "4c", 0.2293, 0.25, 0.4243]], "relaxed_in": "r²SCAN", "starting_structure": "a calculated one from the Alexandria database"}, "ground_state": {"method": "r²SCAN", "program": "our DFT code", "energy_above_hull_meV_per_atom": 30, "magnetic_order": "none"}, "run_times": {"this_property": ["Our DFT code, r²SCAN single point with Bader charges (16 atoms, 240 k-points): 9 s on 16 vCPUs (AMD EPYC)."]}}